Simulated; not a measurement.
{"formula": "CaRhSb", "space_group": "Pnma", "property": "relaxed structure and formation energy", "method": {"name": "r²SCAN", "program": "dft", "known_error": "On compounds other than oxides and halides in our tests, it missed measured formation enthalpies by 0.06 eV per atom and volumes by 1.6% on average. Its competing phases and elements may have used any of our builds. Put on one zero, their energies agreed within 0.13 meV per atom in nine of ten, but about one magnetic run in fifty ended in another state."}, "notes": ["DFT took every step of the relaxation. No distortion of lower symmetry was looked for, except any that an order of spins or orbitals brings, so the crystal may be unstable against one.", "The values with spin–orbit coupling rest on a further run, with no atom moved. All the others leave it out.", "The hull is built from a list of measured and predicted phases of these elements, in the same method. Most of those were relaxed by a learned potential and then loosely by DFT, which in a few left the potential's cell as it was.", "In our tests the cohesive energies of 22 transition metals missed by 0.4 eV per atom on average, and a compound carries its elements' errors in proportion.", "The states at the Fermi level are averaged over about 0.1 eV.", "The formation energy is relative to fcc Ca, fcc Rh and rhombohedral Sb."], "caution": "Some of these results are doubtful; see the notes after them.", "values": {"formation_energy_eV_per_atom": -0.898, "energy_above_hull_meV_per_atom": 14, "cohesive_energy_eV_per_atom": 4.25, "band_gap_eV": 0.0, "states_at_fermi_level_per_eV_per_atom": 0.57, "unenhanced_sommerfeld_coefficient_mJ_per_K2_per_mol_of_atoms": 1.34, "density_g_per_cm3": 6.75, "volume_Å3_per_atom": 21.69, "magnetic_order": "none", "formation_energy_with_spin_orbit_eV_per_atom": -0.894, "band_gap_with_spin_orbit_eV": 0.0, "states_at_fermi_level_with_spin_orbit_per_eV_per_atom": 0.57, "dimensions_of_bonding": 3, "is_polar": false, "nearest_neighbours_Å": {"Rh–Sb": 2.66, "Ca–Rh": 3.11}, "neighbours": {"Ca": "6 Rh (3 at 3.11, 1 at 3.33 and 2 at 3.44 Å), 6 Sb at 3.19 to 3.31 Å and 4 Ca (2 at 3.77 and 2 at 3.80 Å)", "Rh": "4 Sb (2 at 2.66, 1 at 2.67 and 1 at 2.74 Å) and 6 Ca (3 at 3.11, 1 at 3.33 and 2 at 3.44 Å)", "Sb": "4 Rh (2 at 2.66, 1 at 2.67 and 1 at 2.74 Å) and 6 Ca at 3.19 to 3.31 Å"}, "shortest_distances_of_other_pairs_Å": {"Rh–Rh": 3.78, "Sb–Sb": 3.87}, "lowest_mixture_of_other_formulas": [{"formula": "Ca4Rh7Sb6", "space_group": "Im-3m", "share_of_atoms": 0.562, "formation_energy_eV_per_atom": -0.829, "structure_is_from": "Alexandria"}, {"formula": "Ca3Rh2Sb2", "space_group": "Pbcm", "share_of_atoms": 0.357, "formation_energy_eV_per_atom": -0.971, "structure_is_from": "Alexandria"}, {"formula": "Ca16Sb11", "space_group": "P-42_1m", "share_of_atoms": 0.081, "formation_energy_eV_per_atom": -1.225, "structure_is_from": "Alexandria"}], "energy_above_that_mixture_meV_per_atom": 14, "lower_form_from_a_second_start": {"space_group": "Pnma", "cell": {"a": 7.413, "b": 4.569, "c": 7.685}, "sites": [["Ca", "4c", 0.0051, 0.25, 0.1941], ["Rh", "4c", 0.3546, 0.25, 0.9346], ["Sb", "4c", 0.2086, 0.25, 0.6069]]}}, "structure": {"cell": {"a": 7.359, "b": 4.59, "c": 7.707}, "sites": [["Ca", "4c", 0.0125, 0.25, 0.1961], ["Rh", "4c", 0.3162, 0.25, 0.9148], ["Sb", "4c", 0.189, 0.25, 0.5904]], "relaxed_in": "r²SCAN", "before_relaxation": {"source": "a calculated one from the Open Quantum Materials Database", "space_group": "Pnma", "cell": {"a": 7.362, "b": 4.609, "c": 7.765}, "sites": [["Ca", "4c", 0.0127, 0.25, 0.1954], ["Rh", "4c", 0.3112, 0.25, 0.9127], ["Sb", "4c", 0.1862, 0.25, 0.5886]]}}, "notes_on_the_results": {"notes": ["Started from a learned potential's guess instead, DFT relaxes the crystal into another form, with space group Pnma and 21.69 Å³ per atom, which is 9 meV per atom lower.", "Neighbours in that form: Ca has 6 Rh at 3.06 to 3.65 Å, 6 Sb (2 at 3.17, 3 at 3.19 and 1 at 3.51 Å) and 4 Ca (2 at 3.76 and 2 at 3.80 Å). Rh has 4 Sb (1 at 2.64, 2 at 2.68 and 1 at 2.74 Å), 6 Ca at 3.06 to 3.65 Å and 2 Rh at 3.30 Å. Sb has 4 Rh (1 at 2.64, 2 at 2.68 and 1 at 2.74 Å) and 6 Ca (2 at 3.17, 3 at 3.19 and 1 at 3.51 Å).", "The other values and the later notes are of the crystal, and not of that form.", "Another structure of this formula, one from OQMD in space group Pnma too but with its atoms arranged differently, lies 9 meV per atom below the crystal. That structure has a formation energy of −0.907 eV per atom and 21.7 Å³ per atom, and is listed with 12 atoms in its primitive cell. On its own mesh of k-points, that structure's gap is zero in r²SCAN.", "No lower state came from starting with parallel or opposed spins."]}, "run_times": {"relaxation_and_ground_state": ["The learned potential PET-MAD, first guess at the structure, which DFT may not use (12 atoms): 20 s on 4 vCPUs (AMD EPYC).", "r²SCAN single point, 16 runs: from 9 s (12 atoms, 128 k-points, light settings) to 82 s (12 atoms, 128 k-points, spin-polarised, light settings) on 4 vCPUs, summing to 9.4 min.", "r²SCAN single point, 6 runs: from 11 s (12 atoms, 128 k-points, spin-polarised, light settings) to 36 s (24 atoms, 64 k-points, spin-polarised, light settings) on 16 vCPUs, summing to 1.7 min.", "r²SCAN relaxation (12 atoms, 160 k-points, 5 steps): 16 s on 16 vCPUs (AMD EPYC).", "r²SCAN relaxation, 2 runs (12 atoms): 12 s (54 k-points, 3 steps) and 40 s (160 k-points, 5 steps) on 4 vCPUs (Intel Xeon).", "r²SCAN single point with band energies (12 atoms, 200 k-points, bands at 186 k-points): 15 s on 16 vCPUs (AMD EPYC).", "r²SCAN single point with density of states (12 atoms, 64 k-points, 512-point k-mesh for the density of states): 13 s on 16 vCPUs (AMD EPYC).", "r²SCAN+SOC single point with density of states (12 atoms, 64 k-points, 512-point k-mesh for the density of states): 61 s on 16 vCPUs (AMD EPYC).", "Together these used 98 vCPU-minutes."]}}